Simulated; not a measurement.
{"formula": "LiPaTa2O8", "space_group": "C2/m", "property": "relaxed structure and formation energy", "method": {"name": "r²SCAN", "program": "dft", "known_error": "On compounds of Pa to Cm in our tests, with or without rVV10, it missed over 50 measured formation enthalpies by 0.07 to 0.08 eV per atom and 147 volumes by 2.2% on average. Its competing phases and elements may have used any of our builds. Put on one zero, their energies agreed within 0.13 meV per atom in nine of ten, but about one magnetic run in fifty ended in another state."}, "notes": ["A learned potential took the relaxation's first steps, and DFT finished it. No distortion of lower symmetry was looked for, except any that an order of spins or orbitals brings, so the crystal may be unstable against one.", "The values with spin–orbit coupling rest on a further run, with no atom moved. All the others leave it out. With Pa to Cm we haven't tested the coupling's effect on the formation energy against measurement, and it can differ much between functionals and between programs.", "The hull is built from a list of measured and predicted phases of these elements, in the same method. Most of those were relaxed by a learned potential and then loosely by DFT, which in a few left the potential's cell as it was.", "In our tests the cohesive energies of 22 transition metals missed by 0.4 eV per atom on average, and a compound carries its elements' errors in proportion.", "In our tests the cohesive energies of Th to Cm missed by up to 1 eV per atom.", "A label such as O1 counts that element's sites, in the structure's order.", "The formation energy is relative to bcc Li, tetragonal Pa, bcc Ta and O₂ molecules.", "Our list of phases has no other structure of this formula, so none was compared.", "Few compounds of Pa have been made, so a missing competing phase is likelier than usual.", "Protactinium has no stable isotope, so this crystal is radioactive.", "Where empty 5f levels set the gap, that in r²SCAN can be far narrower than a hybrid functional's, and we haven't tested it against measurement.", "With spin–orbit coupling a gap in r²SCAN is usually too narrow, so it needn't be nearer the real one than the gap without."], "structure": {"cell": {"a": 7.185, "b": 6.817, "c": 6.222, "beta": 90.5}, "sites": [["Li", "2a", 0, 0, 0], ["Pa", "2c", 0, 0, 0.5], ["Ta", "4i", 0.4886, 0, 0.2377], ["O", "4i", 0.3194, 0, 0.4963], ["O", "4i", 0.3227, 0, 0.9961], ["O", "8j", 0.0022, 0.2122, 0.2514]], "relaxed_in": "r²SCAN", "before_relaxation": {"source": "a calculated one from the Alexandria database", "space_group": "C2/m", "cell": {"a": 7.264, "b": 6.888, "c": 6.261, "beta": 90.34}, "sites": [["Li", "2a", 0, 0, 0], ["Pa", "2c", 0, 0, 0.5], ["Ta", "4i", 0.4895, 0, 0.2386], ["O", "4i", 0.3188, 0, 0.4966], ["O", "4i", 0.3232, 0, 0.9969], ["O", "8j", 0.0018, 0.2122, 0.2534]]}}, "values": {"formation_energy_eV_per_atom": -3.181, "energy_above_hull_meV_per_atom": 83, "cohesive_energy_eV_per_atom": 7.06, "band_gap_eV": 3.37, "gap_is_direct": false, "least_direct_gap_eV": 3.61, "density_g_per_cm3": 7.93, "volume_Å3_per_atom": 12.7, "magnetic_order": "none", "formation_energy_with_spin_orbit_eV_per_atom": -3.188, "band_gap_with_spin_orbit_eV": 3.26, "least_direct_gap_with_spin_orbit_eV": 3.47, "dimensions_of_bonding": 3, "is_polar": false, "nearest_neighbours_Å": {"Ta–O": 1.91, "Pa–O": 2.12, "Li–O": 2.13}, "neighbours": {"Li": "6 O (4 at 2.13 and 2 at 2.32 Å) [LiO₆ octahedron, angles 86 to 94°]", "Pa": "6 O (4 at 2.12 and 2 at 2.30 Å) [PaO₆ octahedron, angles 86 to 94°]", "Ta": "6 O at 1.91 to 2.14 Å [TaO₆ octahedron, uneven bonds, angles 77 to 105°]", "O1": "2 Ta at 2.02 and 2.14 Å and 1 Pa at 2.30 Å", "O2": "2 Ta at 1.91 and 2.00 Å (99° apart) and 1 Li at 2.32 Å", "O3": "1 Ta at 1.97 Å, 1 Pa at 2.12 Å and 1 Li at 2.13 Å"}, "shortest_distances_of_other_pairs_Å": {"Ta–Ta": 2.96, "Li–Pa": 3.11, "Li–Ta": 3.72, "Pa–Ta": 3.78}, "lowest_mixture_of_other_formulas": [{"formula": "PaTaO5", "space_group": "C2/c", "share_of_atoms": 0.583, "formation_energy_eV_per_atom": -3.491, "structure_is_from": "Alexandria"}, {"formula": "LiTaO3", "space_group": "R3c", "share_of_atoms": 0.417, "formation_energy_eV_per_atom": -2.946, "structure_is_from": "the Materials Project"}], "energy_above_that_mixture_meV_per_atom": 83}, "notes_on_the_results": {"notes": ["Through its 6 O, Li shares edges with 2 Pa, and corners with 8 Ta. Through its 6 O, Pa shares edges with 2 Li, and corners with 8 Ta. Through its 6 O, Ta shares edges with 2 Ta, and corners with 4 Li and 4 Pa.", "No moments survive from a start with parallel spins.", "The band gap is indirect, from the zone-boundary point k = (0, 0, 0.5) to the zone-boundary point k = (0.5, 0.5, 0). The least direct gap lies at a point near k = (0.33, 0, 0). Here k is in the reciprocal axes of the conventional cell."]}, "run_times": {"relaxation_and_ground_state": ["The learned potential PET-MAD, first guess at the structure, which DFT may not use (12 atoms): 13 s on 4 vCPUs (Intel Xeon).", "r²SCAN single point, 2 runs (12 atoms): 12 s (36 k-points) and 14 s (64 k-points, spin-polarised) on 4 vCPUs (Intel Xeon).", "r²SCAN relaxation (12 atoms, 64 k-points, 10 steps): 34 s on 4 vCPUs (Intel Xeon).", "r²SCAN relaxation (12 atoms, 256 k-points, 2 steps): 7 s on 16 vCPUs (Intel Xeon).", "r²SCAN single point with band energies (12 atoms, 64 k-points, bands at 129 k-points): 11 s on 16 vCPUs (Intel Xeon).", "r²SCAN single point with band energies, 2 runs (12 atoms, 64 k-points): 9 s (bands at 15 k-points) and 11 s (bands at 49 k-points) on 4 vCPUs (Intel Xeon).", "r²SCAN+SOC single point with band energies, 2 runs (12 atoms, 36 k-points): 11 s (bands at 11 k-points) and 11 s (with a search for the band edges over many further k-points) on 16 vCPUs (Intel Xeon).", "Together these used 17 vCPU-minutes."]}}